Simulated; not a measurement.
{"formula": "Ag2SnSe3", "space_group": "Imm2", "property": "band gap", "method": {"name": "HSE06, without phonons or spin–orbit coupling, but for the values that name the coupling", "program": "dft", "known_error": "In our tests on 80 compounds of Cu or Ag, HSE06 missed the measured gap by 0.35 eV on average, and was usually too narrow."}, "notes": ["The change that spin–orbit coupling makes to the gap is from HSE06 made self-consistent with it.", "Coordinates of k are in the reciprocal axes of the conventional cell.", "The remaining notes are on the crystal's structure and ground state.", "r²SCAN+rVV10 puts Cu's and Ag's filled d levels too high, so such a compound's gap is typically 0.6 to 1.1 eV too narrow, and can close."], "caution": "Some of these results are doubtful; see the notes after them.", "values": {"band_gap_eV": 0.11, "gap_type": "direct", "valence_top_at": "Γ", "conduction_bottom_at": "Γ", "least_direct_gap_eV": 0.11, "band_gap_with_spin_orbit_eV": 0.09, "least_direct_gap_with_spin_orbit_eV": 0.09}, "measured": ["Measured on Ag2SnSe3 (phase not stated): band gap 0.81 eV (293 K, photoelectric gap, photoconductivity).", "Measured on Ag2SnSe3 (phase not stated): band gap 0.81 eV (293 K, photoelectric measurements)."], "structure": {"cell": {"a": 4.211, "b": 12.637, "c": 6.164}, "sites": [["Ag", "4d", 0, 0.3357, 0], ["Sn", "2a", 0, 0, 0.0333], ["Se", "2b", 0, 0.5, 0.2702], ["Se", "4d", 0, 0.1678, 0.2505]], "relaxed_in": "r²SCAN+rVV10", "starting_structure": "a calculated one from the Open Quantum Materials Database"}, "ground_state": {"method": "r²SCAN+rVV10", "program": "dft", "energy_above_hull_meV_per_atom": 34, "band_gap_eV": 0.0, "band_gap_with_spin_orbit_eV": 0.0, "magnetic_order": "none"}, "notes_on_the_results": {"notes": ["The valence bands are as high at the zone-boundary point k = (0, 1, 0), to within 0.01 eV.", "In so narrow a gap the coupling may have inverted the bands, which this calculation doesn't check.", "The remaining notes are on the crystal's structure and ground state.", "Another structure of this formula, one built by analogy in space group Cc, lies 16 meV per atom below the crystal."]}, "run_times": {"this_property": ["HSE06 single point with band energies, 6 runs (6 atoms): from 49 s (72 k-points, bands at 4 k-points) to 1.9 min (135 k-points, bands at 8 k-points) on 16 vCPUs, summing to 8.0 min.", "HSE06 single point, 2 runs (6 atoms): 27 s (72 k-points) and 45 s (135 k-points) on 16 vCPUs (AMD EPYC).", "HSE06+SOC single point with band energies, 5 runs (6 atoms, 72 k-points): from 3.7 min to 9.4 min (both of those: bands at 4 k-points) on 16 vCPUs (AMD EPYC), summing to 31 min.", "Together these used 11 vCPU-hours."]}}